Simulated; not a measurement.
{"series": "Responses to fields and strains: Fluorite oxides with 4 Al on cation sites, 2 Ge on cation sites and 2 anion vacancies, in a cell of 32 formula units, stress-free", "what_changes": "the host", "about": "These values are gathered from the members' own records, and the series may have further members that aren't given here. A pair of members is compared in the methods that have both. The methods disagree on it if two put it in opposite orders, each by more than any stated margin, and it's otherwise too close to tell if one is within that margin. Signs are counted likewise. A percentage is null where the mean size is within the margin. Agreement between methods doesn't show that they're right.", "quantities": [{"quantity": "the polar phase's mean static permittivity", "methods_and_checks": ["DFT, for one domain at 0 K, from structures that the learned potential PET-MAD proposed. Each functional has its own relaxations. Against measurements, the static permittivity of stress-free cells in r²SCAN+rVV10 had errors of −31 to +145% (8 values) in HfO2 and its alloys and −11 to +27% (6 values) in ZrO2 and its alloys."], "members": [{"member": "Hf0.5Zr0.5O2", "note": "In r²SCAN+rVV10 and PBEsol the polar cell lies 25% of the way from the pure phase to the monoclinic phase, so its piezoelectric constants can be far from an undistorted one's. In LDA the polar cell would deform if it were wholly free, so its permittivity is only that of a held cell.", "r²SCAN+rVV10": 22.9, "PBEsol": 24.0}, {"member": "HfO2", "note": "In every method the polar cell lies 33 to 37% of the way from the pure phase to the tetragonal phase, so its piezoelectric constants can be far from an undistorted one's. In PBEsol the polar cell would deform if it were wholly free, so its permittivity is only that of a held cell.", "r²SCAN+rVV10": 23.0, "r²SCAN": 23.3, "LDA": 23.9, "HSE06": 23.1}, {"member": "ZrO2", "note": "In r²SCAN+rVV10, r²SCAN, LDA and HSE06 the polar cell lies 26 to 31% of the way from the pure phase to the monoclinic phase or the tetragonal phase, so its piezoelectric constants can be far from an undistorted one's. In PBEsol the polar cell would deform if it were wholly free, so its permittivity is only that of a held cell.", "r²SCAN+rVV10": 25.7, "r²SCAN": 26.1, "LDA": 27.5, "HSE06": 24.6}]}, {"quantity": "the polar phase's e33, in C/m²", "methods_and_checks": ["DFT, for one domain at 0 K, from structures that the learned potential PET-MAD proposed. Each functional has its own relaxations. Signs are for an axis along the polarisation, as counted from the fluorite structure. This quantity wasn't checked against measurements in HfO2 or ZrO2."], "members": [{"member": "Hf0.5Zr0.5O2", "note": "In r²SCAN+rVV10 and PBEsol the polar cell lies 25% of the way from the pure phase to the monoclinic phase, so its piezoelectric constants can be far from an undistorted one's. In LDA the polar cell would deform if it were wholly free.", "PBEsol": -1.6}, {"member": "HfO2", "note": "In every method the polar cell lies 33 to 37% of the way from the pure phase to the tetragonal phase, so its piezoelectric constants can be far from an undistorted one's. In PBEsol the polar cell would deform if it were wholly free.", "r²SCAN": -1.01, "LDA": -0.85, "HSE06": -1.05}, {"member": "ZrO2", "note": "In r²SCAN+rVV10, r²SCAN, LDA and HSE06 the polar cell lies 26 to 31% of the way from the pure phase to the monoclinic phase or the tetragonal phase, so its piezoelectric constants can be far from an undistorted one's. In PBEsol the polar cell would deform if it were wholly free.", "r²SCAN": -1.78, "LDA": -1.59, "HSE06": -1.55}]}, {"quantity": "the polar phase's d33 with its plane clamped, in pm/V", "methods_and_checks": ["DFT, for one domain at 0 K, from structures that the learned potential PET-MAD proposed. Each functional has its own relaxations. Signs are for an axis along the polarisation, as counted from the fluorite structure. This quantity wasn't checked against measurements in HfO2 or ZrO2."], "members": [{"member": "Hf0.5Zr0.5O2", "note": "In r²SCAN+rVV10 and PBEsol the polar cell lies 25% of the way from the pure phase to the monoclinic phase, so its piezoelectric constants can be far from an undistorted one's. In LDA the polar cell would deform if it were wholly free.", "PBEsol": -5.54}, {"member": "HfO2", "note": "In every method the polar cell lies 33 to 37% of the way from the pure phase to the tetragonal phase, so its piezoelectric constants can be far from an undistorted one's. In PBEsol the polar cell would deform if it were wholly free. The polar phase's softest strain has a modulus of 7 GPa in r²SCAN+rVV10, 28 GPa in r²SCAN, 37 GPa in LDA and 28 GPa in HSE06, so the constants d that involve it are uncertain.", "r²SCAN": -2.93, "LDA": -2.04, "HSE06": -2.85}, {"member": "ZrO2", "note": "In r²SCAN+rVV10, r²SCAN, LDA and HSE06 the polar cell lies 26 to 31% of the way from the pure phase to the monoclinic phase or the tetragonal phase, so its piezoelectric constants can be far from an undistorted one's. In PBEsol the polar cell would deform if it were wholly free. The polar phase's softest strain has a modulus of 12 GPa in r²SCAN+rVV10, 9 GPa in r²SCAN, 23 GPa in LDA and 17 GPa in HSE06, so the constants d that involve it are uncertain.", "r²SCAN": -11.3, "LDA": -7.8, "HSE06": -7.44}]}, {"quantity": "the tetragonal phase's mean static permittivity", "methods_and_checks": ["DFT, for one domain at 0 K, from structures that the learned potential PET-MAD proposed. Each functional has its own relaxations. Against measurements, the static permittivity of stress-free cells in r²SCAN+rVV10 had errors of −31 to +145% (8 values) in HfO2 and its alloys and −11 to +27% (6 values) in ZrO2 and its alloys."], "members": [{"member": "Hf0.5Zr0.5O2", "note": "In every method the tetragonal cell has distorted with the cell's own period, and only 51 to 56% of the Hf and Zr that could have eight bonds keep them. That can halve its permittivity.", "r²SCAN+rVV10": 24.3, "r²SCAN": 25.4, "PBEsol": 26.0, "LDA": 24.3, "HSE06": 25.1}, {"member": "HfO2", "note": "In every method the tetragonal cell has distorted with the cell's own period, and only 36 to 46% of the Hf and Zr that could have eight bonds keep them. That can halve its permittivity.", "r²SCAN+rVV10": 22.4, "r²SCAN": 22.7, "PBEsol": 24.2, "LDA": 23.7, "HSE06": 22.0}, {"member": "ZrO2", "note": "In every method the tetragonal cell has distorted with the cell's own period, and only 46 to 56% of the Hf and Zr that could have eight bonds keep them. That can halve its permittivity.", "r²SCAN+rVV10": 25.0, "r²SCAN": 25.1, "PBEsol": 27.4, "LDA": 27.1, "HSE06": 24.2}], "agreement": {"margin": 0.2, "all methods": {"on_each_member's_sign": {"agree": 3, "disagree": 0}, "on_each_pair's_order": {"agree": 2, "disagree": 1}}, "r²SCAN against r²SCAN+rVV10": {"on_each_member's_sign": {"agree": 3, "disagree": 0}, "on_each_pair's_order": {"agree": 2, "disagree": 1}, "mean_difference": 0.5, "mean_absolute_difference_as_percent_of_the_mean_size": 2.1, "mean_absolute_difference_in_changes_between_members_as_percent_of_their_mean_size": 38.5}, "PBEsol against r²SCAN+rVV10": {"on_each_member's_sign": {"agree": 3, "disagree": 0}, "on_each_pair's_order": {"agree": 3, "disagree": 0}, "mean_difference": 1.97, "mean_absolute_difference_as_percent_of_the_mean_size": 8.2, "mean_absolute_difference_in_changes_between_members_as_percent_of_their_mean_size": 26.9}, "LDA against r²SCAN+rVV10": {"on_each_member's_sign": {"agree": 3, "disagree": 0}, "on_each_pair's_order": {"agree": 3, "disagree": 0}, "mean_difference": 1.13, "mean_absolute_difference_as_percent_of_the_mean_size": 4.7, "mean_absolute_difference_in_changes_between_members_as_percent_of_their_mean_size": 80.8}, "HSE06 against r²SCAN+rVV10": {"on_each_member's_sign": {"agree": 3, "disagree": 0}, "on_each_pair's_order": {"agree": 2, "disagree": 1}, "mean_difference": -0.133, "mean_absolute_difference_as_percent_of_the_mean_size": 2.8, "mean_absolute_difference_in_changes_between_members_as_percent_of_their_mean_size": 61.5}}}, {"quantity": "the monoclinic phase's mean static permittivity", "methods_and_checks": ["DFT, for one domain at 0 K, from structures that the learned potential PET-MAD proposed. Each functional has its own relaxations. Against measurements, the static permittivity of stress-free cells in r²SCAN+rVV10 had errors of −31 to +145% (8 values) in HfO2 and its alloys and −11 to +27% (6 values) in ZrO2 and its alloys."], "members": [{"member": "Hf0.5Zr0.5O2", "r²SCAN+rVV10": 19.0, "r²SCAN": 18.8, "PBEsol": 20.7, "LDA": 18.9, "HSE06": 17.7}, {"member": "HfO2", "r²SCAN+rVV10": 18.0, "r²SCAN": 18.8, "PBEsol": 18.8, "LDA": 17.5, "HSE06": 17.8}, {"member": "ZrO2", "r²SCAN+rVV10": 19.6, "r²SCAN": 19.7, "PBEsol": 20.5, "LDA": 19.2, "HSE06": 19.3}], "agreement": {"margin": 0.2, "all methods": {"on_each_member's_sign": {"agree": 3, "disagree": 0}, "on_each_pair's_order": {"agree": 1, "disagree": 0, "too_close_to_tell": 2}}, "r²SCAN against r²SCAN+rVV10": {"on_each_member's_sign": {"agree": 3, "disagree": 0}, "on_each_pair's_order": {"agree": 2, "disagree": 0, "too_close_to_tell": 1}, "mean_difference": 0.233, "mean_absolute_difference_as_percent_of_the_mean_size": 1.9, "mean_absolute_difference_in_changes_between_members_as_percent_of_their_mean_size": 62.5}, "PBEsol against r²SCAN+rVV10": {"on_each_member's_sign": {"agree": 3, "disagree": 0}, "on_each_pair's_order": {"agree": 2, "disagree": 0, "too_close_to_tell": 1}, "mean_difference": 1.13, "mean_absolute_difference_as_percent_of_the_mean_size": 6.0, "mean_absolute_difference_in_changes_between_members_as_percent_of_their_mean_size": 56.2}, "LDA against r²SCAN+rVV10": {"on_each_member's_sign": {"agree": 3, "disagree": 0}, "on_each_pair's_order": {"agree": 3, "disagree": 0}, "mean_difference": -0.333, "mean_absolute_difference_as_percent_of_the_mean_size": 1.8, "mean_absolute_difference_in_changes_between_members_as_percent_of_their_mean_size": 25.0}, "HSE06 against r²SCAN+rVV10": {"on_each_member's_sign": {"agree": 3, "disagree": 0}, "on_each_pair's_order": {"agree": 2, "disagree": 0, "too_close_to_tell": 1}, "mean_difference": -0.6, "mean_absolute_difference_as_percent_of_the_mean_size": 3.2, "mean_absolute_difference_in_changes_between_members_as_percent_of_their_mean_size": 68.8}}}]}